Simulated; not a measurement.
{"formula": "NiP2", "space_group": "C2/c", "property": "an insulator's gap by GW with its levels iterated, and r²SCAN's screening held", "method": {"name": "evGW₀, starting from the crystal as relaxed in r²SCAN", "program": "Our DFT code; VASP 6.6.1", "in_general": "The quasiparticle levels are put back into the Green's function until they reproduce themselves, while the orbitals and the screening stay r²SCAN's. That suits s and p semiconductors, and fails where r²SCAN's bands are poor. Spin–orbit coupling and phonons are left out. On nine simple solids it missed measured gaps, with phonons' effect removed, by 0.1 eV on average and 0.4 at worst. Our DFT code calculates the first step and VASP the further cycles. Our own scripts extrapolate the first step in plane waves and k-points, add the cycles' change, and interpolate onto denser bands."}, "values": {"band_gap_by_evGW₀_in_eV": null, "least_direct_gap_by_evGW₀_in_eV": null}, "structure": {"cell": {"a": 6.472, "b": 5.574, "c": 5.596, "beta": 119.16}, "sites": [["Ni", "4c", 0.25, 0.25, 0], ["P", "8f", 0.1953, 0.115, 0.3332]], "relaxed_in": "r²SCAN", "starting_structure": "a measured one from the Crystallography Open Database"}, "notes_on_the_results": {"notes": ["evGW₀: no result, since r²SCAN, from which it starts, or one of its cycles leaves this crystal with no gap, or one under 0.1 eV, and so would screen it as a metal. It counts as no value, but in a run on 48 k-points, with no correction, the gap in successive cycles was 0.13, 0.10, 0.09, 0.09 eV."]}, "run_times": {"this_calculation": ["Our DFT code, G₀W₀@r²SCAN quasiparticle energies with their ground state, 4 runs (6 atoms): from 7 s (2×2×2 k-mesh, 228 bands, 100 eV screening cutoff) to 27 s (2×2×2 k-mesh, 867 bands, 260 eV screening cutoff) on 4 vCPUs (Intel Xeon), summing to 70 s.", "Our DFT code, G₀W₀@r²SCAN quasiparticle energies with their ground state, 2 runs (6 atoms): 13 s (144 k-points, 228 bands, 100 eV screening cutoff) and 32 s (2×2×2 k-mesh, 1,629 bands, 400 eV screening cutoff) on 16 vCPUs (AMD EPYC).", "Our DFT code, r²SCAN single point with band energies (6 atoms, 240 k-points, bands at 56 k-points): 9 s on 4 vCPUs (Intel Xeon)."]}}